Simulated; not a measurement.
{"formula": "HfTaCo2Ir2Zn2", "space_group": "P-4m2", "property": "relaxed structure and formation energy", "method": {"name": "r²SCAN", "program": "dft", "known_error": "On magnetic metals in our tests, it missed measured formation enthalpies by 0.08 eV per atom and volumes by 2% on average. Its competing phases and elements may have used any of our builds. Put on one zero, their energies agreed within 0.13 meV per atom in nine of ten, but about one magnetic run in fifty ended in another state."}, "notes": ["A learned potential took the relaxation's first steps, and DFT finished it. No distortion of lower symmetry was looked for, except any that an order of spins or orbitals brings, so the crystal may be unstable against one.", "The values with spin–orbit coupling rest on a further run, with no atom moved and the spins started along c. All the others leave it out.", "The hull is built from a list of measured and predicted phases of these elements, in the same method. Most of those were relaxed by a learned potential and then loosely by DFT, which in a few left the potential's cell as it was.", "In our tests the cohesive energies of 22 transition metals missed by 0.4 eV per atom on average, and a compound carries its elements' errors in proportion.", "The states at the Fermi level are averaged over about 0.1 eV.", "A label such as Zn1 counts that element's sites, in the structure's order.", "Our list of phases has no other structure of this formula, so none was compared.", "r²SCAN puts the magnetic metals Cr, Fe and Co too low in energy beside many of their compounds, so one that has been made can seem unstable, most of all where that element is among its competing phases. In our tests, the formation energies of CoSb, Co₂P, Zr₂Co, HfCo₂, FeGe, FeSi and Cr₃Si lay about 0.1 to 0.2 eV per atom above measured ones, but those of Pt's alloys with Cr or Fe (CrPt₃, FePt, FePt₃ and Fe₃Pt) lay about as far below.", "r²SCAN can give a metal moments that are too large, or that the real one lacks, and can choose the wrong order."], "structure": {"cell": {"a": 4.323, "c": 6.158}, "sites": [["Hf", "1a", 0, 0, 0], ["Ta", "1c", 0.5, 0.5, 0.5], ["Co", "2g", 0, 0.5, 0.2572], ["Ir", "2g", 0, 0.5, 0.7414], ["Zn", "1b", 0.5, 0.5, 0], ["Zn", "1d", 0, 0, 0.5]], "relaxed_in": "r²SCAN", "before_relaxation": {"source": "a calculated one from the Open Quantum Materials Database", "space_group": "P-4m2", "cell": {"a": 4.344, "c": 6.153}, "sites": [["Hf", "1a", 0, 0, 0], ["Ta", "1c", 0.5, 0.5, 0.5], ["Co", "2g", 0, 0.5, 0.257], ["Ir", "2g", 0, 0.5, 0.7428], ["Zn", "1b", 0.5, 0.5, 0], ["Zn", "1d", 0, 0, 0.5]]}}, "values": {"formation_energy_eV_per_atom": -0.503, "energy_above_hull_meV_per_atom": 20, "cohesive_energy_eV_per_atom": 5.62, "band_gap_eV": 0.0, "states_at_fermi_level_per_eV_per_atom": 0.27, "unenhanced_sommerfeld_coefficient_mJ_per_K2_per_mol_of_atoms": 0.63, "density_g_per_cm3": 14.32, "volume_Å3_per_atom": 14.38, "magnetic_order": "antiferromagnetic", "kind_of_order_is_decided_in_this_method": true, "net_moment_μB_per_formula_unit": 0.0, "formation_energy_with_spin_orbit_eV_per_atom": -0.503, "band_gap_with_spin_orbit_eV": 0.0, "states_at_fermi_level_with_spin_orbit_per_eV_per_atom": 0.28, "dimensions_of_bonding": 3, "is_polar": false, "nearest_neighbours_Å": {"Ir–Zn": 2.62, "Ta–Ir": 2.62, "Co–Zn": 2.63, "Ta–Co": 2.63, "Hf–Co": 2.68}, "neighbours": {"Hf": "4 Co at 2.68 Å, 4 Ir at 2.68 Å and 6 Zn (4 at 3.06 and 2 at 3.08 Å)", "Ta": "4 Ir at 2.62 Å, 4 Co at 2.63 Å and 6 Zn (4 at 3.06 and 2 at 3.08 Å)", "Co": "2 Ta at 2.63 Å, 4 Zn (2 at 2.63 and 2 at 2.68 Å), 2 Hf at 2.68 Å and 5 Ir (1 at 2.98 and 4 at 3.06 Å)", "Ir": "2 Ta at 2.62 Å, 4 Zn (2 at 2.62 and 2 at 2.68 Å), 2 Hf at 2.68 Å and 5 Co (1 at 2.98 and 4 at 3.06 Å)", "Zn1": "4 Co at 2.68 Å, 4 Ir at 2.68 Å, 4 Hf at 3.06 Å and 2 Ta at 3.08 Å", "Zn2": "4 Ir at 2.62 Å, 4 Co at 2.63 Å, 4 Ta at 3.06 Å and 2 Hf at 3.08 Å"}, "lowest_mixture_of_other_formulas": [{"formula": "HfIrZn", "space_group": "Cmcm", "share_of_atoms": 0.375, "formation_energy_eV_per_atom": -0.824, "structure_is_from": "OQMD"}, {"formula": "TaCo2Zn", "space_group": "Fm-3m", "share_of_atoms": 0.25, "formation_energy_eV_per_atom": -0.216, "structure_is_from": "the Materials Project"}, {"formula": "TaIr2Zn", "space_group": "I4/mmm", "share_of_atoms": 0.25, "formation_energy_eV_per_atom": -0.64, "structure_is_from": "Alexandria"}, {"formula": "Co", "share_of_atoms": 0.125}], "energy_above_that_mixture_meV_per_atom": 20}, "notes_on_the_results": {"notes": ["The formation energy is relative to hcp Hf, bcc Ta, ferromagnetic fcc Co (lower in r²SCAN than its usual form), fcc Ir and hcp Zn.", "Its electrons could fill whole bands, but these overlap the next by at least 1.54 eV."]}, "run_times": {"relaxation_and_ground_state": ["The learned potential PET-OMat, first guess at the structure, which DFT may not use (8 atoms): 8 s on 4 vCPUs (Intel Xeon).", "r²SCAN single point, 9 runs: from 11 s (8 atoms, 72 k-points, spin-polarised) to 51 s (8 atoms, 768 k-points, spin-polarised) on 4 vCPUs (AMD EPYC), summing to 4.5 min.", "r²SCAN single point, 7 runs (spin-polarised): from 18 s (16 atoms, 200 k-points, light settings) to 49 s (16 atoms, 392 k-points) on 16 vCPUs (AMD EPYC), summing to 3.9 min.", "r²SCAN relaxation, 3 runs (spin-polarised): from 15 s (8 atoms, 360 k-points, 5 steps) to 80 s (16 atoms, 392 k-points, 5 steps) on 16 vCPUs (AMD EPYC), summing to 2.3 min.", "r²SCAN single point with band energies (16 atoms, 392 k-points, bands at 184 k-points, spin-polarised): 1.9 min on 16 vCPUs (AMD EPYC).", "r²SCAN single point with density of states (16 atoms, 5×5×5 k-mesh, 10×10×10 k-mesh for the density of states, spin-polarised): 54 s on 16 vCPUs (AMD EPYC).", "r²SCAN+SOC single point with density of states (16 atoms, 5×5×5 k-mesh, 10×10×10 k-mesh for the density of states): 2.2 min on 16 vCPUs (AMD EPYC).", "Together these used 3.3 vCPU-hours."]}}